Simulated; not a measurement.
{"step": "C2H5* → C2H4* + H*", "face": "ZrSi₂(021)", "about": "Part of a network of reactions for the thermal atomic layer deposition of ZrSi2 on itself. The slab was cut from the crystal at rev-vdW-DF2's lattice (a = 3.698, b = 14.789, c = 3.674 Å), and is 8.9 Å thick, with its lowest 56% of atoms held and Si outermost. In rev-vdW-DF2 it had the lowest surface energy, by only 2.8%, of 36 endings of 9 low-index faces that aren't polar, each in its smallest cell, at chemical potentials midway between those of the film's equilibria with its two neighbouring solids. In rev-vdW-DF2's tests of this slab with Cl, CO and an adatom, a finer k-mesh than the energies' moved an energy of adsorption by up to 0.02 eV (1.3%), a wider cell (where the site was the same) by 0.03 eV (2.3%), and more held layers by 0.10 eV (7.1%), where the percentages are of those energies' mean size. By rev-vdW-DF2's static energies this ending would take up more Si even at the film's Si-poor limit, so a lone fragment here binds to a face that would probably be partly covered.", "method": "Plane-wave PAW DFT in our DFT code. rev-vdW-DF2 made the structures and vibrations, from starts that learned potentials proposed, and r²SCAN+rVV10, optB88-vdW and RPBE are single points on those structures. optB88-vdW is close kin to rev-vdW-DF2, so their agreement shows little, and RPBE has no dispersion, so it binds large fragments too weakly. A star marks what is adsorbed. Each fragment is alone in its cell on a clean face, where a film that grows is crowded and rough. Energies are electronic, with no zero-point energy unless they say so. The slab is Zr18Si36, with its lowest 30 atoms held, in a cell of 0.92 nm² by 25 Å, with a dipole correction. Its k-mesh is 2×2 shifted for structures and 3×3 for energies, which are extrapolated from a Gaussian smearing of 0.2 eV. Each energy had a search for lower electronic states. rev-vdW-DF2's also tested for a magnet, and the other methods have spin only where it found one. Wavenumbers are with the slab held still, so by the reduced mass the stretch of a bond to one of its atoms is too low, by up to about half where that atom is much the lighter. Reactants and products are each at their lowest found, and apart, from runs that aren't among those timed here. Atoms count as bonded within 1.22 times the sum of their covalent radii plus 0.1 Å, and hollows of different stacking aren't told apart.", "search": "The learned potential PET-MAD began 18 scans and 40 guesses with the bonds half made, and refined the lowest, which it also tried at 24 other places. Another learned potential climbed from 32 copies of the lowest tops. DFT tried 2 of the lowest paths, and a lower one may exist. Moves between sites and conformers are taken to be faster than the step. One calculator jumped between all these structures, which is the likely cause of any warning on its trajectory's energy.", "known_errors": ["Against 15 barriers of small molecules on Ru, Rh, Ir and NiAl, derived from measurements (three are those of functionals that match molecular beams, one of them RPBE), the mean absolute error was 0.41 eV (46% of the mean size) in rev-vdW-DF2, 0.50 (55%) in r²SCAN+rVV10, 0.35 (39%) in optB88-vdW and 0.16 (18%) in RPBE. On average rev-vdW-DF2 put the 7 from the gas 0.56 eV (77%) too low, the 5 splittings on the surface 0.29 eV (31%) too low and the 3 recombinations 0.28 eV (22%) too high. In rev-vdW-DF2, 29 differences between them of over 0.2 eV (0.87 on average) were 58% off, and 86% had the right sign. So rev-vdW-DF2 missed our pass mark (0.2 eV and 25%, with differences under 50% off and 85% right in sign). RPBE met it. Trends between faces are barely tested. No measured case had a halogen, a precursor or a large ligand, or was on Mo or a silicide.", "A random 162 steps were searched again on PET-MAD alone, about three times as hard and from another seed. In rev-vdW-DF2 its top was over 0.1 eV lower (about 14% of a typical barrier) in 24, and that much higher in 11. Only 10 of the lower ones were converged saddles that lead to the products, and those were at most 0.5 eV lower.", "As a test of the program alone, VASP made r²SCAN+rVV10 single points on the same structures for 1099 steps of smaller fragments without spin. Its barriers differed from our DFT code's by a mean 0.004 eV (0.6% of their mean size), and by at most 0.03."], "outcome": "The top is a saddle that was converged on DFT's forces, with a negative curvature along its mode. DFT relaxations from its two sides gave the structures before and after it. Those could stop at 0.05 eV/Å, so either may be a shelf and no true minimum.", "top_above_the_reactants_eV": {"rev-vdW-DF2": 1.58, "r²SCAN+rVV10": 1.69, "optB88-vdW": 1.62, "RPBE": 1.75, "range": "0.17 eV, 10% of their mean size (0.11 eV without RPBE)"}, "reaction_energy_eV": {"rev-vdW-DF2": 0.27, "r²SCAN+rVV10": 0.21, "optB88-vdW": 0.33, "RPBE": 0.47, "range": "0.26 eV, 81% of their mean size (0.12 eV without RPBE)", "signs": "agree"}, "rates": {"about": "By transition-state theory, at kT/h over the highest in free energy of the top and the two sides, with no tunnelling, diffusion or count of equivalent paths. Where two fragments meet, a constant is per site, and is to be multiplied by both coverages. The adsorbate's atoms vibrate harmonically on a rigid slab, with imaginary modes and those under 50 cm⁻¹ raised to that, which understates the entropy of what is loosely bound.", "°C": [200, 300, 400], "forward": {"rev-vdW-DF2_zero_point_change_to_the_top_eV": -0.19, "rev-vdW-DF2_prefactor_over_the_top_at_300_°C_per_s": "2.5e+12", "log10_rate_constant_per_s": {"rev-vdW-DF2": [-2.4, 0.2, 2.1], "r²SCAN+rVV10": [-3.7, -0.8, 1.2], "optB88-vdW": [-2.9, -0.1, 1.8], "RPBE": [-4.3, -1.4, 0.7], "range": [1.9, 1.6, 1.4], "range_without_RPBE": [1.3, 1.0, 0.9]}}, "backward": {"rev-vdW-DF2_zero_point_change_to_the_top_eV": -0.05, "rev-vdW-DF2_prefactor_over_the_top_at_300_°C_per_s": "1.7e+13", "log10_rate_constant_per_s": {"rev-vdW-DF2": [-0.3, 2.1, 3.8], "r²SCAN+rVV10": [-2.2, 0.6, 2.5], "optB88-vdW": [0.0, 2.3, 4.0], "RPBE": [0.0, 2.3, 4.0], "range": [2.2, 1.7, 1.5], "range_without_RPBE": [2.2, 1.7, 1.5]}}}, "in_rev-vdW-DF2": {"apart": {"C2H5*": "C to 1 Si and 1 Zr; H to 1 Zr", "C2H4*": "C to 1 Si (×2)", "H*": "H to 1 Si and 1 Zr"}, "along_the_path": {"before": {"eV_against_the_top_on_the_structures_mesh": -1.37, "parting_C4–H7_Å": 1.11, "bonded": "C to 1 Si"}, "top": {"eV_against_the_top_on_the_structures_mesh": 0.0, "parting_C4–H7_Å": 1.75, "bonded": "C to 1 Si; C to 1 Zr; H to 1 Si and 1 Zr"}, "after": {"eV_against_the_top_on_the_structures_mesh": -0.43, "parting_C4–H7_Å": 2.83, "bonded": "C to 1 Si; C to 1 Si and 1 Zr; H to 1 Si and 2 Zr"}}, "at_the_top": {"bonds_to_the_slab_Å": {"C1–Si(s)": [1.93], "C4–Zr(s)": [2.5], "H7–Si(s)": [1.69], "H7–Zr(s)": [2.07]}, "own_bonds_Å": {"C1–H2": 1.11, "C1–H3": 1.1, "C1–C4": 1.51, "C4–H5": 1.1, "C4–H6": 1.1}, "bader_charge_e": -1.31, "bader_charges_e": {"C1": -0.63, "H2": 0.02, "H3": 0.02, "C4": -0.3, "H5": 0.01, "H6": 0.0, "H7": -0.42}, "work_function_eV": {"clean": 4.95, "with_it": 4.64}, "d_band_centre_of_the_bonded_atoms_when_clean_eV": 1.31, "largest_move_of_a_slab_atom_Å": 0.22, "wavenumbers_cm-1": "527i 121 131 185 371 458 543 664 812 955 989 1004 1093 1179 1298 1373 1382 2890 2924 2952 2996", "structure_Å": "C1 0.00 0.00 1.24; H2 0.81 -0.16 1.97; H3 -0.75 -0.79 1.40; C4 -0.61 1.39 1.31; H5 -1.48 1.47 1.98; H6 0.15 2.13 1.61; H7 -1.08 2.80 0.38; Si(s) 0.71 -0.29 -0.53; Zr(s) -1.62 1.33 -0.97; Si(s) -2.23 3.98 0.00"}}, "run_times": ["a search for a fragment's poses with the learned potential PET-MAD (61 atoms): 253 s on 16 vCPUs (Intel Xeon).", "a search for a step's saddles with the learned potential PET-MAD (61 atoms): 556 s on 16 vCPUs (Intel Xeon).", "rev-vdW-DF2 search for a saddle and its ends in our DFT code, with the learned potential PET-MAD choosing the steps (61 atoms): 559 s on 16 vCPUs (Intel Xeon).", "rev-vdW-DF2 relaxation of a slab in our DFT code (54 atoms): 18 s on 16 vCPUs (AMD EPYC).", "rev-vdW-DF2 single point on a slab in our DFT code, with a search for lower electronic states, 3 runs (54 to 61 atoms): 11 to 223 s each on 16 vCPUs (AMD EPYC, Intel Xeon).", "r²SCAN+rVV10 single point on a slab in our DFT code, with a search for lower electronic states, 2 runs (54 to 61 atoms): 49 to 105 s each on 16 vCPUs (AMD EPYC, Intel Xeon).", "optB88-vdW single point on a slab in our DFT code, with a search for lower electronic states, 2 runs (54 to 61 atoms): 50 to 53 s each on 16 vCPUs (Intel Xeon).", "RPBE single point on a slab in our DFT code, with a search for lower electronic states, 2 runs (54 to 61 atoms): 16 to 17 s each on 16 vCPUs (AMD EPYC).", "searches for saddles and their ends with a learned potential, and not DFT (61 atoms): 11 s on one shared H100.", "rev-vdW-DF2 force constants of an adsorbate by finite differences in our DFT code, 2 runs (61 atoms): 142 to 644 s each on 16 vCPUs (AMD EPYC, Intel Xeon)."]}